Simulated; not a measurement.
{"formula": "Sr2BiSbS5", "space_group": "Cmc2_1", "property": "effective masses", "method": {"name": "r²SCAN+rVV10 without spin–orbit coupling or phonons, as the bare bands' conductivity masses, averaged over each edge's carriers at 300 K", "program": "The DFT code and BoltzTraP2 26.3.1", "known_error": "In our tests on two lead chalcogenides, of whose gaps spin–orbit coupling takes much, masses without it were about four times the measured ones or more."}, "notes": ["A carrier's mass is the harmonic mean over directions.", "The distance to the next band is the least at one k-point, among the states within 0.1 eV of the edge.", "Coordinates of k are in the reciprocal axes of the conventional cell.", "The remaining notes are on the crystal's structure and ground state.", "Without spin–orbit coupling, the gap in r²SCAN+rVV10 of a compound of Pb, Bi or Po can be far wider than the real one, as it is in PbTe and Bi₂Te₃.", "With spin–orbit coupling a gap in r²SCAN+rVV10 is usually too narrow, so it needn't be nearer the real one than the gap without."], "caution": "Some of these results are doubtful; see the notes after them.", "values": {"electron_mass_mₑ": 0.39, "electron_masses_by_direction_mₑ": {"along b": 0.21, "along a": 0.59, "along c": 0.74}, "electron_density_of_states_mass_mₑ": 0.43, "effective_density_of_conduction_states_at_300_K_per_cm3": 7e+18, "conduction_bottom_at": "zone-boundary point k = (0, 1, 0)", "distance_to_the_next_conduction_band_eV": 0.31, "hole_mass_mₑ": 0.62, "hole_masses_by_direction_mₑ": {"along c": 0.28, "along a": 0.97, "along b": 6.6}, "hole_density_of_states_mass_mₑ": 1.6, "effective_density_of_valence_states_at_300_K_per_cm3": 4.8e+19, "valence_top_at": "zone-boundary point k = (0.5, 0.5, 0)", "distance_to_the_next_valence_band_eV": 1.08}, "structure": {"cell": {"a": 4.147, "b": 17.727, "c": 12.63}, "sites": [["Sr", "4a", 0, 0.1025, 0], ["Sr", "4a", 0, 0.1311, 0.3708], ["Bi", "4a", 0, 0.2191, 0.6499], ["Sb", "4a", 0, 0.4588, 0.223], ["S", "4a", 0, 0.0639, 0.5995], ["S", "4a", 0, 0.2718, 1.0013], ["S", "4a", 0, 0.3262, 0.3035], ["S", "4a", 0, 0.3697, 0.6827], ["S", "4a", 0, 0.4937, 0.9157]], "relaxed_in": "r²SCAN+rVV10", "starting_structure": "a calculated one from the Alexandria database"}, "ground_state": {"method": "r²SCAN+rVV10", "program": "dft", "energy_above_hull_meV_per_atom": 102, "magnetic_order": "none"}, "notes_on_the_results": {"notes": ["Spin–orbit coupling, which is left out, takes much of HSE06's gap, so the real masses may be far from these, and even several times lighter.", "Spin–orbit coupling may invert these bands, which would make these masses false.", "The remaining notes are on the crystal's structure and ground state.", "Spin–orbit coupling takes the ground state's density of states at the Fermi level from 0.00 to 0.02 per eV per atom."]}, "run_times": {"this_property": ["r²SCAN+rVV10 single point with band energies, 6 runs (18 atoms, 81 k-points): from 17 s (bands at 28 k-points) to 53 s (bands at 320 k-points) on 16 vCPUs (AMD EPYC), summing to 3.8 min.", "BoltzTraP2, band interpolation and Boltzmann transport (18 atoms, 3 bands, 663 irreducible k-points): 12 s on 4 vCPUs (AMD EPYC).", "Together these used 61 vCPU-minutes."]}}